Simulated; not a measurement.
{"formula": "ZrTiO4", "space_group": "P2/c", "property": "point defect", "of": {"defect": "Ti vacancy"}, "method": {"name": "HSE06 supercell at one k-point, with the atoms held where r²SCAN left them after a search in PBEsol, and corrected for its size", "program": "VASP 6.6.1, with our DFT code for the band gap and the permittivities, and pydefect 0.10.1 for the correction"}, "notes": ["Charges from +4 to −4 were calculated, in a supercell of 96 atoms whose images lie 10.4 Å apart. There, at one mean-value k-point, away from Γ, VASP relaxed 81 defect structures with PBEsol, and then, with r²SCAN, the best at each charge that the defect held. A relaxation stops, often at its first step in the second functional, once it is predicted to gain under 4 meV more in the first or 8 meV in the second, and that gain is counted. One that runs out of steps may have up to 50 meV left. The size correction (after Kumagai and Oba) uses a static permittivity of 20 to 43 by axis.", "At a charge of −2 or above, the vacancy's holes can bond the anions around it in many ways. So further starting structures brought those anions together, or moved one towards the empty site. The most promising new structures, if any, were also relaxed in r²SCAN, and count where it finds them clearly lower. A still lower one isn't ruled out.", "Each charge's spin was chosen at a k-point that splits degenerate levels, and in PBEsol unless another came close there, so a higher one may be the true one. Only the nearest neighbours are listed, so longer bonds may be left out.", "In such a compound of Ti, HSE06's gap may be too wide as well as too narrow, and the levels' depths err with it.", "The remaining notes are on the crystal's structure and ground state.", "In a wide-gap oxide of Ti, V, Nb, Ta, Mo or W, the gap in r²SCAN is typically 0 to 15% below the measured edge of absorption, by our tests."], "caution": "Some of these results are doubtful; see the notes after them.", "structure": {"cell": {"a": 4.901, "b": 5.186, "c": 5.047, "beta": 97.34}, "sites": [["Zr", "2e", 0, 0.237, 0.25], ["Ti", "2f", 0.5, 0.6948, 0.25], ["O", "4g", 0.239, 0.0776, 0.5915], ["O", "4g", 0.2558, 0.4355, 0.9941]], "relaxed_in": "r²SCAN", "starting_structure": "a calculated one from the Alexandria database"}, "values": {"host_band_gap_eV": 4.74, "stable_charges": null, "transition_levels": [{"charges": "+4/+3", "above_valence_band_eV": 1.0, "below_conduction_band_eV": 3.75}, {"charges": "+3/0", "above_valence_band_eV": null, "below_conduction_band_eV": null}, {"charges": "0/-4", "above_valence_band_eV": 2.2, "below_conduction_band_eV": 2.54}]}, "ground_state": {"method": "r²SCAN", "program": "our DFT code", "energy_above_hull_meV_per_atom": 5, "magnetic_order": "none"}, "notes_on_the_results": {"notes": ["VASP then ran HSE06 on nine of the defect's structures and on the perfect cell, with the atoms held. Those are the states that were stable in r²SCAN or might become so, and the hybrid hasn't tested any other charge. The valence-band top is the perfect cell's highest level, moved by r²SCAN's step from its k-point to the true top, and the gap of 4.7 eV is HSE06's by our DFT code.", "The study in r²SCAN has these doubts. The closed shell at a charge of +2 came out unstable beside a stable open one, from whose structure it wasn't started. So a lower form or spin of it may have been missed, and its energy and levels aren't settled. The hybrid ran only on its structures, so a level beside a charge of +2 isn't settled here either.", "As the Fermi level rises through the gap, the defect's charge seems to go from +4 to +3, then 0, then −4. (+4/+3) lies 1.00 eV above the valence-band top and 3.75 eV below the conduction-band bottom. (+3/0) isn't settled, and came out 1.19 eV above the valence-band top and 3.55 eV below the conduction-band bottom. It takes more than one electron at once (negative U), and there the charge +2 lies 0.75 eV higher and +1 lies 0.08 eV higher. (0/−4) lies 2.20 eV above the valence-band top and 2.54 eV below the conduction-band bottom. It takes more than one electron at once (negative U), and there the charge −1 lies 0.24 eV higher, −2 lies 0.25 eV higher and −3 lies 0.38 eV higher.", "Counting from the valence-band top, the study from r²SCAN's energies, in the same gap, has (+4/+1) at 0.94 eV; (+1/0) at 1.37 eV; (0/−4) at 2.10 eV. Not all of that study's levels are settled.", "At a charge of −4, its 6 nearest O (at first 1.85 to 2.12 Å away) move about 0.15 Å outwards. At a charge of 0, one O atom nearby moves 1.9 Å, into the empty site, and then has 2 O at 1.43 to 1.48 Å. At a charge of +3, with one unpaired electron and 91% of the atoms' spin on two O, one O atom nearby moves 1.4 Å towards the site, and then has 2 O at 1.43 to 1.46 Å, while one other O atom moves 0.9 Å, and 5 atoms have between them formed 3 O–O bonds of 1.32 to 1.46 Å. At a charge of +4, with two unpaired electrons and 92% of the atoms' spin on five O, one O atom nearby moves 1.5 Å towards the site, and then has 2 O at 1.34 to 1.37 Å, while one other O atom moves 0.9 Å, and 5 atoms have between them formed 3 O–O bonds of 1.32 to 1.37 Å.", "At a charge of 0, HSE06 leaves a force of 1.4 eV/Å, net of any in the perfect cell, on an atom, so that state might gain up to some tenths of an eV by relaxing."], "on_the_method": {"known_error": "This sort of defect wasn't checked systematically, but donors' levels deeper than 0.1 eV were 0.3 eV from measured ones on average, and anion vacancies' 0.5 eV."}}, "run_times": {"this_property": ["Our DFT code, r²SCAN single point (12 atoms, 90 k-points): 8 s on 4 vCPUs (AMD EPYC).", "Our DFT code, HSE06 single point with band energies (12 atoms, 40 k-points, bands at 6 k-points): 50 s on 16 vCPUs (AMD EPYC).", "Our DFT code, r²SCAN single point with band energies (12 atoms, 160 k-points, bands at 4 k-points): 12 s on 4 vCPUs (AMD EPYC).", "Our DFT code, r²SCAN DFPT Γ-point phonons, permittivity and Born charges with their ground state (12 atoms, 90 k-points, further k-points of its own for the field's response): 20 s on 16 vCPUs (AMD EPYC).", "pydefect, finite-size charge corrections, 83 runs: 2 to 4 s each on 4 vCPUs, summing to 3.6 min.", "Its runs, timed or not, include those on the perfect crystal, and the semilocal search for the defect's structures."]}}